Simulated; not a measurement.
{"formula": "Rb2NaScI6", "space_group": "Fm-3m", "property": "relaxed structure and formation energy", "method": {"name": "r²SCAN+rVV10", "program": "our DFT code"}, "notes": ["A learned potential took the relaxation's first steps, and DFT finished it. No distortion of lower symmetry was looked for, except any that an order of spins or orbitals brings, so the crystal may be unstable against one.", "The values with spin–orbit coupling rest on a further run, with no atom moved. All the others leave it out. In our tests on six compounds, our DFT code and VASP differed by 0.01 eV per atom on average in the coupling's effect on the formation energy.", "The hull is built from a list of measured and predicted phases of these elements, in the same method. Most of those were relaxed by a learned potential and then loosely by DFT, which in a few left the potential's cell as it was.", "In our tests the cohesive energies of 22 transition metals missed by 0.4 eV per atom on average, and a compound carries its elements' errors in proportion.", "The formation energy is relative to bcc Rb, bcc Na, hcp Sc (ferromagnetic in r²SCAN+rVV10, unlike the real metal; the moments lower that metal by about 40 meV per Sc atom) and solid I₂.", "Our list of phases has no other structure of this formula, so none was compared.", "The relaxed crystal is itself among the listed phases, one from the Materials Project.", "The gap of a halide in r²SCAN+rVV10 is typically 25 to 35% too narrow, by our tests.", "With spin–orbit coupling a gap in r²SCAN+rVV10 is usually too narrow, so it needn't be nearer the real one than the gap without."], "structure": {"cell": {"a": 11.816}, "sites": [["Rb", "8c", 0.25, 0.25, 0.25], ["Na", "4a", 0, 0, 0], ["Sc", "4b", 0.5, 0.5, 0.5], ["I", "24e", 0.2578, 0, 0]], "relaxed_in": "r²SCAN+rVV10", "before_relaxation": {"source": "a calculated one from the Materials Project", "space_group": "Fm-3m", "cell": {"a": 11.947}, "sites": [["Rb", "8c", 0.25, 0.25, 0.25], ["Na", "4a", 0, 0, 0], ["Sc", "4b", 0.5, 0.5, 0.5], ["I", "24e", 0.2589, 0, 0]]}}, "values": {"formation_energy_eV_per_atom": -1.531, "energy_above_hull_meV_per_atom": 37, "cohesive_energy_eV_per_atom": 3.1, "band_gap_eV": 2.53, "gap_is_direct": true, "least_direct_gap_eV": 2.53, "density_g_per_cm3": 4.03, "volume_Å3_per_atom": 41.24, "magnetic_order": "none", "formation_energy_with_spin_orbit_eV_per_atom": -1.515, "band_gap_with_spin_orbit_eV": 2.34, "least_direct_gap_with_spin_orbit_eV": 2.34, "dimensions_of_bonding": 3, "is_polar": false, "nearest_neighbours_Å": {"Sc–I": 2.86, "Na–I": 3.05, "Rb–I": 4.18}, "neighbours": {"Rb": "12 I at 4.18 Å [RbI₁₂ cuboctahedron]", "Na": "6 I at 3.05 Å [NaI₆ octahedron]", "Sc": "6 I at 2.86 Å [ScI₆ octahedron]", "I": "1 Sc at 2.86 Å, 1 Na at 3.05 Å and 4 Rb at 4.18 Å"}, "lowest_mixture_of_other_formulas": [{"formula": "Rb3ScI6", "space_group": "P4_2/m", "share_of_atoms": 0.667, "formation_energy_eV_per_atom": -1.623, "structure_is_by_analogy": true}, {"formula": "NaI", "space_group": "Fm-3m", "share_of_atoms": 0.2, "formation_energy_eV_per_atom": -1.472, "structure_is_from": "the Materials Project"}, {"formula": "ScI3", "space_group": "R-3", "share_of_atoms": 0.133, "formation_energy_eV_per_atom": -1.437, "structure_is_by_analogy": true}], "energy_above_that_mixture_meV_per_atom": 37}, "notes_on_the_results": {"notes": ["Through its 6 I, Na shares corners with 6 Sc. Through its 6 I, Sc shares corners with 6 Na. That count leaves out Rb.", "No moments survive from a start with parallel spins.", "The band gap is direct, at Γ. The conduction bands are as low at X, to within 0.01 eV."], "on_the_method": {"known_error": "On compounds with a large volume per atom in our tests, it missed measured formation enthalpies by 0.06 eV per atom and volumes by 1.7% on average. Its competing phases and elements may have used any of our builds. Put on one zero, their energies agreed within 0.13 meV per atom in nine of ten, but about one magnetic run in fifty ended in another state."}}, "run_times": {"relaxation_and_ground_state": ["The learned potential PET-MAD, first guess at the structure, which DFT may not use (10 atoms): 9 s on 4 vCPUs (AMD EPYC).", "Our DFT code, r²SCAN+rVV10 single point, 2 runs (10 atoms): 12 s (16 k-points) and 13 s (3×3×3 k-mesh, spin-polarised) on 4 vCPUs (Intel Xeon).", "Our DFT code, r²SCAN+rVV10 relaxation (10 atoms, 3×3×3 k-mesh, 5 steps): 26 s on 4 vCPUs (Intel Xeon).", "Our DFT code, r²SCAN+rVV10 relaxation (10 atoms, 5×5×5 k-mesh, 2 steps): 9 s on 16 vCPUs (Intel Xeon).", "Our DFT code, r²SCAN+rVV10 single point with band energies, 2 runs (10 atoms, 3×3×3 k-mesh): 17 s (bands at 10 k-points) and 24 s (bands at 22 k-points) on 4 vCPUs (Intel Xeon).", "Our DFT code, r²SCAN+rVV10+SOC single point with band energies, 2 runs (10 atoms, 16 k-points): 4 s (bands at 8 k-points) and 8 s (with a search for the band edges over many further k-points) on 16 vCPUs.", "Together these used 12 vCPU-minutes."]}}